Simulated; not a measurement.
{"formula": "TiMnRhIr", "space_group": "F-43m", "property": "plasma frequency and Fermi velocity", "method": {"name": "r²SCAN", "program": "The DFT code and BoltzTraP2 26.3.1", "known_error": "In our tests on 28 metals, its plasma frequencies missed the measured ones by 13% in the median and were mostly too high, most of all in the magnets Fe and FeSn, at 1.7 and 2.6 times the measured."}, "notes": ["BoltzTraP2 interpolated the bands from 286 irreducible k-points. The sums over the Fermi surface are at 300 K, without spin–orbit coupling. The plasma frequency is Drude's, unscreened. All electrons are taken to have one mean free path λ, which isn't calculated. Correlations that make electrons heavier are left out.", "These are the figures of the magnetic order that is given, and can change much with that order.", "The remaining notes are on the crystal's structure and ground state.", "r²SCAN can give a metal moments that are too large, or that the real one lacks, and can choose the wrong order."], "values": {"plasma_frequency_eV": 2.79, "rms_fermi_velocity_1e5_m_per_s": 4.57, "resistivity_times_mean_free_path_1e-16_ohm_m2": 31.9, "spin_polarisation_of_current_percent": 34}, "structure": {"cell": {"a": 6.132}, "sites": [["Ti", "4a", 0, 0, 0], ["Mn", "4b", 0.5, 0.5, 0.5], ["Rh", "4c", 0.25, 0.25, 0.25], ["Ir", "4d", 0.75, 0.75, 0.75]], "relaxed_in": "r²SCAN", "starting_structure": "a calculated one from the Alexandria database"}, "ground_state": {"method": "r²SCAN", "program": "dft", "energy_above_hull_meV_per_atom": 0, "magnetic_order": "ferromagnetic"}, "notes_on_the_results": {"notes": ["The mean plasma frequency is 2.29 eV for the majority spin and 1.60 eV for the minority spin, which add in squares. In these sums the two spins have 0.14 and 0.06 states per eV and atom, with root-mean-square velocities of 4.48 and 4.75 × 10⁵ m/s. With one relaxation time, the current's spin polarisation is 34%, in favour of the majority spin."]}, "run_times": {"this_property": ["r²SCAN single point with band energies, 5 runs (4 atoms, 15×15×15 k-mesh, spin-polarised): from 23 s (bands at 56 k-points) to 47 s (bands at 320 k-points) on 4 vCPUs (AMD EPYC), summing to 2.8 min.", "BoltzTraP2, band interpolation and Boltzmann transport, 3 runs (4 atoms, 8 bands): from 11 s (286 irreducible k-points) to 16 s (56 irreducible k-points) on 4 vCPUs (AMD EPYC), summing to 42 s.", "Together these used 14 vCPU-minutes."]}}